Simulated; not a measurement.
{"defect": "B in place of Si", "place": "2.1 Å into the Si₀.₇₅Ge₀.₂₅ from interface 1, the (001) interface of Si₀.₇₅Ge₀.₂₅ under Si", "stack": "Si₀.₇₅Ge₀.₂₅ on Si(001)", "series": ["an impurity on one Si site of Si₀.₇₅Ge₀.₂₅ (at atom Si102) in a stack of Si₀.₇₅Ge₀.₂₅ on Si(001), by its element"], "model": "The clean cell has 240 atoms and is 12.2 × 12.2 Å in the plane. It repeats 17 Å of Si₀.₇₅Ge₀.₂₅ and 16 Å of Si, with no vacuum. The cell is a coherent (001) superlattice of 17 Å of Si₀.₇₅Ge₀.₂₅ and 16 Å of Si, with Si's r²SCAN lattice constant in the plane (a = 5.444 Å). The Si₀.₇₅Ge₀.₂₅ is compressed by 0.9%. The alloy is quasi-random, with nearly its mean composition in each plane, and its band edges are those of a small cell that was chosen to match larger random ones'. It was built from the ideal lattices, and r²SCAN relaxed its atoms and, with the alloy ordered, its period.", "method": "Plane-wave PAW DFT in our DFT code, with waves that fade out about a cutoff of 510 eV and end at 561, the one k-point (¼, ¼, ¼) and 0.01 eV of Gaussian smearing. The meta-GGA r²SCAN and the screened hybrid HSE06 each relaxed all the atoms, at a fixed lattice. The learned potential PET-MAD, which knows no charge, relaxed 46 starts near this site and proposed 10 forms. Rough neutral single points, and then the relaxed states' orbitals, suggested which charges could be stable with the Fermi level between about -0.2 and 1.1 eV on HSE06's scale below. No charge past ±4 was tried, nor past ±2 in a cell that differs from the clean one only by an O atom or an added H. r²SCAN relaxed the likeliest forms, and some that were built by rule, with the charge 0 or −1. In each charge that it held, it also relaxed any new form among the lowest two that another learned potential found from those forms and 32 or more distortions. That search had two rounds, whose starts and forms are counted together, repeats included. The second had more and other distortions, and handed up to twice as many forms to r²SCAN. HSE06 relaxed the lowest of them and further starts, with the charge −1. Each charge's lowest state was then solved again, in every functional, with a free spin and a search for lower electronic states. A charge counts only if it stays at the defect. Its periodic images are removed by this study's own solution of Komsa and Pasquarello's model, with a Gaussian charge and a fitted dipole between layers of calculated permittivity, lined up at the far atoms. As a check, HSE06 relaxed each state again in a cell of twice the area, without that search. A layer's band edges are calculated apart, in the same functional on a k-mesh, and lined up by the potential at its inner atoms. They are the bulk material's, and lack a thin layer's confinement, though a monolayer's are those of the lone sheet. A crystal's have r²SCAN's shift from spin–orbit coupling, which nothing else has, and a glass's lie in the tails of its bands. No energy has vibrations or temperature.", "known_errors": "Against 10 measured levels of dangling bonds at Si and SiC under SiO₂, HSE06 was 0.58 eV off on average (28% of the gap). That failed our check, as it did no better between like cases than predicting no change. On Si its +1/0 levels were on average 0.31 eV too low (28%), and its 0/−1 levels 0.13 eV too high (12%). On SiC those of a C adatom over a second-layer C, which may not be the measured centre, were 2.01 eV too high (62%). Against 46 measured levels of main-group defects in bulk crystals, placed in the middle of such stacks' channels, HSE06 gave a value for 43, and was 0.13 eV off on average (7% of the gap). That missed our marks, but beat predicting no change between like cases. Against 24 measured levels of transition metals placed likewise, HSE06 was 0.18 eV off on average (13% of the gap). That passed our check. Against 7 measured valence offsets of heterojunctions, HSE06 was 0.12 eV off on average (23% of their size). That missed our marks, but beat predicting no change between like cases. HSE06's isotropic hyperfine couplings were a median of 22% from 9 measured ones. That missed our marks, but beat predicting no change between like cases. This stack's HSE06 barrier for holes from Si₀.₇₅Ge₀.₂₅ into Si, as a mean over its interfaces, is 0.04 eV (21%) over the median of 4 laboratories' measurements. A 4×4 k-mesh moved r²SCAN's formation energies of seven defects by up to 0.03 eV (about 1%) in a stack on Si that is 12 Å wide, and a Si vacancy's by 0.18 eV (about 5%) in one of 11 Å. The search for forms had one round unless the method says two, and it can miss a lower one, above all in a glass. After one round, a harder search put some charge over 0.1 eV lower in r²SCAN in 18 of 70 random defects, by 0.55 eV on average (19% of those formation energies) and up to 1.3. After two, a third round did so in 8 of 50 others, by 0.47 eV on average (23% of those formation energies) and up to 1.0. A state with fewer than two unpaired electrons had our DFT code's light search for lower electronic states, and its standard one lowered none of 180 such states. In 139 defects, VASP's r²SCAN levels on the same structures differed by 0.02 eV on average (0.8% of the first layer's HSE06 gap).", "notes": ["Other charges were tried only in r²SCAN, which gave none that HSE06 took up. This cell can't show a shallow level."], "conventions": "Edges, levels and orbitals count from each functional's own valence edge of Si₀.₇₅Ge₀.₂₅, where that layer comes nearest to the defect. A formation energy has the Fermi level there, and exchanges atoms with α-rhombohedral B and Si. A solid element has its r²SCAN structure, a dense k-mesh, and no spin unless it's Cr, Mn, Fe, Co or Ni. Atoms keep their numbers in the clean stack. The near atoms' places count from the defect's centre, with z across the layers. Each is at its periodic image nearest that, so a bond may cross the cell's edge. An IAO charge is an atom's charge in our DFT code's intrinsic atomic orbitals.", "the_site_in_the_clean_stack_in_HSE06": {"atoms": [{"atom": "Si102", "bonds_angstrom": ["Si 2.354", "Si 2.360", "Si 2.360", "Si 2.360"], "bond_angles_degrees": [107.9, 108.9, 109.3, 110.1, 110.3, 110.4], "iao_charge": 0.0}]}, "band_edges_eV": {"HSE06": {"Si₀.₇₅Ge₀.₂₅": {"valence": 0.0, "conduction": 0.91}, "Si": {"valence": -0.26, "conduction": 0.86}}, "HISS": {"Si₀.₇₅Ge₀.₂₅": {"valence": 0.0, "conduction": 1.17}, "Si": {"valence": -0.28, "conduction": 1.12}}, "TASK": {"Si₀.₇₅Ge₀.₂₅": {"valence": 0.0, "conduction": 0.83}, "Si": {"valence": -0.25, "conduction": 0.76}}, "r²SCAN": {"Si₀.₇₅Ge₀.₂₅": {"valence": 0.0, "conduction": 0.57}, "Si": {"valence": -0.24, "conduction": 0.52}}, "G₀W₀ from HSE06, in the bulk crystal, on HSE06's scale, with no like correction to the defect's levels": {"known_error": "G₀W₀'s edges aren't shown to be better than the hybrids'. It has no vertex terms or vibrations, its gap of Si is 1.41 eV, or 26% over the 1.12 measured at room temperature, and a start from r²SCAN made seven crystals' gaps 6 to 15% narrower.", "Si₀.₇₅Ge₀.₂₅": {"valence": -0.55, "conduction": 0.62}, "Si": {"valence": -0.81, "conduction": 0.6}}}, "lowest held charges as the Fermi level rises through the gap of Si₀.₇₅Ge₀.₂₅": {"HSE06": ["−1"], "HISS": ["−1"], "TASK": ["−1"], "r²SCAN": ["−1"]}, "charge_states": [{"charge": "−1", "formation_energy_eV": {"HSE06": 1.0, "HISS": 1.37, "r²SCAN": 0.71}, "in_HSE06": {"net_spin_moment_mu_B": 0, "atoms": [{"atom": "B241", "bonds_angstrom": {"Si117": 2.075, "Si97": 2.081, "Si92": 2.082, "Si112": 2.083}, "bond_angles_degrees": [108.0, 109.1, 109.4, 109.9, 110.2, 110.2], "iao_charge": -0.79}], "new_bonds_angstrom": {"Si92–B241": 2.08, "Si97–B241": 2.08, "Si112–B241": 2.08, "Si117–B241": 2.07}, "largest_move_of_a_host_atom_angstrom": {"within 5 Å": 0.28, "beyond": 0.06}, "included_correction_for_periodic_images_eV": 0.04, "near_atoms_angstrom": {"B241": [0.0, 0.0, 0.0], "Si117": [0.54, -1.58, 1.23], "Si97": [1.62, 0.52, -1.2], "Si92": [-1.6, -0.54, -1.21], "Si112": [-0.54, 1.61, 1.21], "Si109": [-3.54, -1.2, -0.02], "Si82": [1.22, 2.34, -2.67], "Si110": [-1.23, 3.55, 0.04], "Si107": [3.56, 1.21, -0.02], "Ge106": [1.2, -3.57, 0.02], "Si127": [2.38, -1.19, 2.68], "Si90": [-2.42, 1.15, -2.67], "Si122": [1.18, 2.4, 2.67], "Si121": [-1.15, -2.38, 2.7], "Si130": [-2.34, 1.21, 2.71], "Si81": [-1.21, -2.36, -2.7], "Si87": [2.38, -1.18, -2.71]}}, "change of HSE06's formation energy in a cell of twice the area, eV": -0.01}], "charges_tried_and_not_held": {"r²SCAN": {"0": "a hole lay in the stack's own filled states, wholly or in part"}}, "agreement_of_the_functionals": {"formation_energies_of_one_sign": "1 of 1"}, "run_times": ["r²SCAN relaxation in our DFT code (240 atoms): 38 s on 16 vCPUs (AMD EPYC).", "search of the defect's forms with the learned potential PET-MAD, 2 runs (240 atoms): 206 to 228 s each on 16 vCPUs (AMD EPYC).", "r²SCAN single point with a search for lower states in our DFT code (240 atoms): 121 s on 16 vCPUs (AMD EPYC).", "r²SCAN rough single points on the proposed forms in our DFT code, 2 runs (240 atoms): 41 to 124 s each on 16 vCPUs (AMD EPYC 9755).", "r²SCAN relaxation in our DFT code, 5 runs (240 atoms): 9 to 14 s each on one H100.", "relaxations with a learned potential, and not DFT, 2 runs (240 atoms): 5 to 9 s each on one shared H100.", "r²SCAN single point with a search for lower states in our DFT code (240 atoms): 13 s on one H100.", "HSE06 relaxation in our DFT code, 2 runs (240 to 480 atoms): 15 to 34 s each on one H200.", "HSE06 single point with a search for lower states in our DFT code (240 atoms): 36 s on one H200.", "HSE06 relaxation in our DFT code, 2 runs (240 to 480 atoms): 19 to 36 s each on one H100.", "HSE06 single point with a search for lower states in our DFT code (240 atoms): 46 s on one H100.", "HISS single point with a search for lower states in our DFT code (240 atoms): 51 s on one H100.", "HISS single point with a search for lower states in our DFT code (240 atoms): 59 s on one H200.", "TASK single point with a search for lower states in our DFT code (240 atoms): 12 s on one H100.", "TASK single point with a search for lower states in our DFT code (240 atoms): 140 s on 16 vCPUs (AMD EPYC)."]}